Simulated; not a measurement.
{"formula": "C14H20O2", "space_group": "P-1", "property": "spin–orbit splittings at the band edges", "method": {"name": "r²SCAN with spin–orbit coupling", "program": "dft", "known_error": "In our tests on 11 semiconductors with no atom heavier than tellurium, r²SCAN's split-off energies were typically 5% under the measured ones (in Carrier and Wei, arXiv:cond-mat/0403409), while its gaps are usually too narrow, and its spin splittings have had only one test against measurement (Sakano et al., arXiv:1205.3005)."}, "notes": ["The bands, and so the gap, were made self-consistent with spin–orbit coupling, with no atom moved.", "The crystal has an inversion, which with time reversal keeps every level twofold, so no band's spins are split.", "Coordinates of k are in the reciprocal axes of the conventional cell.", "The remaining notes are on the crystal's structure and ground state.", "In a crystal of molecules, the gap in r²SCAN+rVV10 was typically 35 to 45% narrower than by G₀W₀ in our tests."], "structure": {"cell": {"a": 4.756, "b": 11.831, "c": 11.608, "alpha": 67.81, "beta": 78.7, "gamma": 87.55}, "sites": [["C", "2i", 0.0322, 0.285, 0.3736], ["C", "2i", 0.0225, 0.5037, 0.7535], ["C", "2i", 0.0864, 0.4086, 0.3452], ["C", "2i", 0.1278, 0.7498, 0.6959], ["C", "2i", 0.1796, 0.5395, 0.8234], ["C", "2i", 0.2069, 0.9419, 0.2906], ["C", "2i", 0.2188, 0.8543, 0.1217], ["C", "2i", 0.2353, 0.6629, 0.796], ["C", "2i", 0.2243, 0.7644, 0.9542], ["C", "2i", 0.2605, 0.4488, 0.4156], ["C", "2i", 0.3725, 0.9645, 0.3798], ["C", "2i", 0.3864, 0.8811, 0.2079], ["C", "2i", 0.3936, 0.7914, 0.04], ["C", "2i", 0.4031, 0.7009, 0.8729], ["H", "2i", 0.0176, 0.592, 0.2263], ["H", "2i", 0.1172, 0.2169, 0.45], ["H", "2i", 0.0139, 0.8845, 0.3444], ["H", "2i", 0.0277, 0.7973, 0.1799], ["H", "2i", 0.1316, 1.0287, 0.2295], ["H", "2i", 0.0329, 0.7077, 1.0115], ["H", "2i", 0.1389, 0.9399, 0.0603], ["H", "2i", 0.1459, 0.8499, 0.8923], ["H", "2i", 0.1698, 0.8461, 0.6721], ["H", "2i", 0.2638, 0.471, 0.9001], ["H", "2i", 0.2453, 1.0101, 0.4378], ["H", "2i", 0.4151, 0.1517, 0.0181], ["H", "2i", 0.4182, 0.2373, 0.1902], ["H", "2i", 0.4915, 0.3957, 0.5429], ["H", "2i", 0.5012, 0.3797, 0.0659], ["H", "2i", 0.4434, 0.8786, 0.4436], ["H", "2i", 0.4242, 0.0603, 0.8495], ["H", "2i", 0.5279, 0.2942, 0.8979], ["H", "2i", 0.5638, 0.0222, 0.3257], ["H", "2i", 0.5327, 0.2044, 0.7314], ["O", "2i", 0.3049, 0.5582, 0.3919], ["O", "2i", 0.3646, 0.3603, 0.5031]], "relaxed_in": "r²SCAN+rVV10", "starting_structure": "a measured one from the Crystallography Open Database"}, "values": {"r²SCAN_gap_without_the_coupling_eV": 3.68, "r²SCAN_gap_with_the_coupling_eV": 3.68, "valence_top_at": "zone-boundary point k = (0.5, 0.5, 0.5)", "conduction_bottom_at": "zone-boundary point k = (0.5, 0.5, 0.5)", "valence_spin_splitting_meV": 0, "valence_spin_splitting_coefficient_α_eV_Å": 0, "conduction_spin_splitting_meV": 0, "conduction_spin_splitting_coefficient_α_eV_Å": 0}, "ground_state": {"method": "r²SCAN+rVV10", "program": "dft", "energy_above_hull_meV_per_atom": 87, "magnetic_order": "none"}, "notes_on_the_results": {"notes": ["Without the coupling, neither edge is a threefold level that lies clear of the other bands, so no split-off energy is given.", "The remaining notes are on the crystal's structure and ground state.", "Its volume ends 10% smaller than in the measured structure from which it began. The calculation leaves out thermal and zero-point expansion."]}, "run_times": {"this_property": ["r²SCAN single point, 2 runs (72 atoms): 10 s (72 k-points) and 17 s (20 k-points) on 16 vCPUs.", "r²SCAN single point with band energies, 3 runs (72 atoms, 20 k-points): from 25 s (bands at 15 k-points) to 65 s (bands at 81 k-points) on 16 vCPUs (Intel Xeon), summing to 2.0 min.", "r²SCAN+SOC single point with band energies (72 atoms, 20 k-points, with a search for the band edges over many further k-points): 20 s on 16 vCPUs (AMD EPYC).", "Together these used 45 vCPU-minutes."]}}